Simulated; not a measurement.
{"formula": "La3Ni", "space_group": "Pnma", "property": "an error bar on a formation energy", "method": {"name": "BEEF-vdW's ensemble, starting from the crystal as relaxed in r²SCAN", "program": "VASP 6.6.1", "settings": {"compare": "elements"}, "run_in": "BEEF-vdW", "as_run": ["Energies in BEEF-vdW, by VASP. Each spread is one standard deviation over its ensemble of functionals, with the structures and densities held.", "The crystal was relaxed again in BEEF-vdW, from its ground state's magnetic order, and its volume grew by 0.5% and it lost its moments."], "by_quantity": ["formation energy: BEEF-vdW, with its ensemble's spread"], "in_general": "The crystal, its elements and competing phases are relaxed in BEEF-vdW, which has an ensemble of variants (Wellendorff et al., 2012). All variants are GGAs with the same dispersion, so their spread misses shared errors. Of our 124 nonmagnetic compounds, 65% had a measured enthalpy within one spread. BEEF-vdW's formation enthalpies averaged 0.18 eV per atom too shallow for insulators, 0.12 for carbides, nitrides and borides, and about right for intermetallics. VASP gives the energies, their parts, forces and stresses, and ASE makes the ensemble's members from the parts. Our own scripts step the structures to their minima, take differences between phases, and work out the members' spread and shares."}, "notes": ["Energies in BEEF-vdW, by VASP. Each spread is one standard deviation over its ensemble of functionals, with the structures and densities held.", "It wasn't set against any competing phase.", "All the ensemble's functionals are GGAs, so its spread leaves out what a U or exact exchange would do to d or f electrons with moments. Our 124 test compounds had no moments."], "values": {"formation_energy_in_BEEF-vdW_in_eV_per_atom": -0.204, "spread_of_the_formation_energy_over_BEEF-vdW's_ensemble_in_eV_per_atom": 0.061}, "structure": {"cell": {"a": 7.104, "b": 10.273, "c": 6.686}, "sites": [["La", "4c", 0.0429, 0.25, 0.1433], ["La", "8d", 0.1615, 0.0695, 0.6754], ["Ni", "4c", 0.379, 0.25, 0.9331]], "relaxed_in": "r²SCAN", "starting_structure": "a calculated one from the Materials Project"}, "notes_on_the_results": {"notes": ["The crystal was relaxed again in BEEF-vdW, from its ground state's magnetic order, and its volume grew by 0.5% and it lost its moments.", "Formation energy: −0.204 eV per atom, with a spread of 0.061, from double hcp La (space group P6_3/mmc) and ferromagnetic fcc Ni (space group Fm-3m)."], "on_the_method": {"uncertainty_of_the_calculation": {"formation energy": "0.06 eV per atom"}}}, "run_times": {"this_calculation": ["VASP, BEEF-vdW single point, 4 runs (16 atoms): from 5.7 min (18 k-points, spin-polarised, light settings) to 28 min (96 k-points, spin-polarised) on 32 vCPUs, summing to 71 min.", "The learned potential PET-OMat, finite-difference Hessian to precondition DFT's relaxation, 2 runs (16 atoms): 8 to 13 s each on 4 vCPUs (AMD EPYC).", "VASP, BEEF-vdW relaxation, 2 runs (16 atoms): 45 min (96 k-points, 4 steps) and 92 min (54 k-points, 9 steps) on 32 vCPUs (AMD EPYC).", "VASP, BEEF-vdW single point with its error ensemble (16 atoms, 96 k-points): 12 min on 32 vCPUs (AMD EPYC).", "VASP, BEEF-vdW single point with its error ensemble, 2 runs: 40 s (1 atom, 21×21×21 k-mesh, spin-polarised) and 2.0 min (4 atoms, 980 k-points) on 16 vCPUs (AMD EPYC).", "Together these used 118 vCPU-hours."]}}